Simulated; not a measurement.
{"formula": "RaMnOsO6", "space_group": "C2", "property": "magnetic ground state among collinear orders", "method": {"name": "r²SCAN+U (U = 1.7 eV on Mn)", "program": "dft", "known_error": "On oxides and halides with a U in our tests, it told rightly whether a magnet has a net moment or is an antiferromagnet in 158 of 184, missed measured ordered moments by 0.3 μB on average, and gave an order to 10 of 11 that really have none."}, "notes": ["The moments are spins alone, and a site's is that within a sphere whose radius is about 0.4 of its atom's shortest bond. That holds only a third to three quarters of a 4d or 5d ion's spin.", "A label such as O3 counts that element's sites, in the structure's order.", "The values with spin–orbit coupling rest on a further run, with no atom moved and the spins started along c. All the others leave it out.", "Nearly all the compounds of Ra from which the hull is built are copies of like elements' compounds, so a missing competing phase is likelier than usual.", "The magnetic orders were compared without spin–orbit coupling, which is strong on Os, and can change which is lowest."], "caution": "Some of these results are doubtful; see the notes after them.", "values": {"magnetic_order": "antiferromagnetic", "kind_of_order_is_decided_in_this_method": false, "net_moment_μB_per_formula_unit": 0.0, "site_moments_μB": {"Mn": [2.52, -2.52], "Os": [0.8, -0.8], "O3": [0.05, -0.05], "O1": [0.08, -0.08], "O2": [0.12, -0.12]}, "with_spin_orbit": {"sizes_of_spin_moments_μB": {"Mn": 2.53, "Os": 0.76}}, "without_it_on_the_same_k_points": {"sizes_of_spin_moments_μB": {"Mn": 2.52, "Os": 0.8}}, "list_of_orders": [{"order": "the ground state's order (spins opposed in all of the Mn–Os pairs at 2.95 Å, all at 2.96 Å and all of the Mn–Mn pairs at 5.93 Å)", "energy_meV_per_magnetic_atom": -32}, {"order": "Mn opposed to Os (spins opposed in all of the Mn–Os pairs at 2.95 Å, all at 2.96 Å and none of the Mn–Mn pairs at 5.93 Å)", "energy_meV_per_magnetic_atom": -32}, {"order": "spins opposed in none of the Mn–Os pairs at 2.95 Å, all at 2.96 Å and all of the Mn–Mn pairs at 5.93 Å", "energy_meV_per_magnetic_atom": -22}, {"order": "parallel spins", "energy_meV_per_magnetic_atom": 0}]}, "structure": {"cell": {"a": 5.2, "b": 8.799, "c": 5.881, "beta": 91.26}, "sites": [["Ra", "2a", 0, 0, 0], ["Mn", "2b", 0, 0.6713, 0.5], ["Os", "2b", 0, 0.332, 0.5], ["O", "4c", 0.1108, 0.5048, 0.6788], ["O", "4c", 0.1949, 0.8077, 0.6817], ["O", "4c", 0.2036, 0.203, 0.6843]], "relaxed_in": "r²SCAN+U (U = 1.7 eV on Mn)", "starting_structure": "a guess, made by putting other elements into another crystal's structure, with its cell estimated from like compounds, by learned potentials and a fit to DFT's volumes"}, "ground_state": {"method": "r²SCAN+U", "program": "dft", "energy_above_hull_meV_per_atom": 0}, "notes_on_the_results": {"notes": ["By their coarse meshes of k-points, the list's energies can be several meV off.", "The crystal's relaxation began in space group P1 with 9 atoms in the primitive cell, and ended within 0.03 Å of the higher symmetry of space group C2.", "The magnetic order is undecided, since the lowest states are too close to rank with confidence. One of them has a net moment of 1.0 μB per formula unit, and the values are for another. Spins are opposed in all of the Mn–Os pairs at 2.96 Å and in all at 2.99 Å.", "This is the lowest state found from 23 collinear starts. The list's distances and energies, per Mn or Os atom, are from rougher runs with fewer k-points, on the structure relaxed from parallel spins. With the two compared states relaxed and with the full k-points, this state lies 46 meV per Mn or Os atom below parallel spins. The gap depends on the order: in r²SCAN+U and on the same k-points, another state, with a net moment of 1.0 μB per formula unit, has a gap that is 0.13 eV narrower. The list leaves out further states, from −21 up.", "The electrons with a U may settle in several states, and this is the lowest that a search found in this cell.", "The crystal has moments on Os, which has no U, and in our tests on such compounds the gap in r²SCAN+U was typically a third of HSE06's."]}}